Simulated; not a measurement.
{"formula": "AuSbTe", "space_group": "C2/c", "property": "infrared spectrum", "method": {"name": "r²SCAN+rVV10, from the harmonic vibrations at Γ and the Born charges, with the response to a field in r²SCAN", "program": "dft", "known_error": "In our tests of r²SCAN on 200 measured infrared and Raman lines of 41 crystals, half of the frequencies were within 1.6% and nine in ten within 7%, soft ones worst, but no intensity was compared with a measurement."}, "notes": ["By symmetry, the optical modes are 9Ag + 9Bg, seen in Raman spectra alone; and 8Au + 7Bu, seen in infrared spectra alone.", "Only a few kinds of bond are examined in naming a mode's motion, so it may also stretch others.", "The lines are at their harmonic, transverse frequencies. Stability away from Γ wasn't calculated. Intensities are areas, averaged over directions and for a mole of the formula as it's written. A relative one has the largest as 100, and is null where symmetry forbids the line. Brackets give the direction of the field that is absorbed. Only the main shares of the kinetic energy are given.", "The values leave out spin–orbit coupling.", "The remaining notes are on the crystal's structure and ground state.", "Without spin–orbit coupling, a narrow gap in r²SCAN+rVV10 of a compound of Sb, Te, Hg or Tl can be too wide as well as too narrow."], "caution": "Some of these results are doubtful; see the notes after them.", "values": {"infrared_active_lines": 15, "strongest_line_cm-1": null}, "structure": {"cell": {"a": 12.053, "b": 4.527, "c": 12.442, "beta": 106}, "sites": [["Au", "8f", 0.1282, 0.2249, 0.1273], ["Sb", "8f", 0.0296, 0.2185, 0.9045], ["Te", "8f", 0.1995, 0.1507, 0.3544]], "relaxed_in": "r²SCAN+rVV10", "starting_structure": "a calculated one from the Open Quantum Materials Database"}, "ground_state": {"method": "r²SCAN+rVV10", "program": "dft", "energy_above_hull_meV_per_atom": 0, "magnetic_order": "none"}, "notes_on_the_results": {"notes": ["In r²SCAN+rVV10 the gap is only 0.23 eV, under the 0.3 eV that we ask of an infrared spectrum. So the spectrum's numbers are only as calculated, and none but the number of lines counts as a value.", "The second strongest line, at 125 cm⁻¹, is 100% as strong as the strongest, so a small error could make them change places.", "The Born charges, as means over directions and each element's atoms, are 0.53 for Au, 1.79 for Sb and −2.31 for Te. A line's dipole needn't follow from the mean Born charges, since their principal values run from −0.03 to 1.05 for Au, from 1.11 to 2.98 for Sb and from −3.91 to −1.26 for Te."]}, "run_times": {"this_property": ["r²SCAN+rVV10 finite-difference Γ-point phonons with their ground state (12 atoms, 120 k-points): 2.8 min on 16 vCPUs (AMD EPYC).", "r²SCAN DFPT permittivity and Born charges with their ground state (12 atoms, 120 k-points, 300-point k-mesh for the density and further k-points of its own for the field's response): 5.3 min on 16 vCPUs (AMD EPYC).", "Together these used 2.2 vCPU-hours."]}}